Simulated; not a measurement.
{"material": "amorphous SiO₂/largely crystalline HfO₂ with an oxide layer of 75% Lu and 25% Dy", "family": "dipole layers between amorphous silica and largely crystalline hafnia", "design": {"dopant": "Dy", "codopant": "Lu", "share": 75}, "added_cations_1e14_per_cm2": {"Dy": 1.81, "Lu": 5.44}, "method": "Learned potentials made this structure. NEP89 quenched the two films, and PET-MAD relaxed them, and then, with every mass set to 25 u, melted the middle of the stack at 5000 K, held it at 3200 K for 4.5 ps, cooled it to 1400 K in 9 ps and then to 100 K, and relaxed it. r²SCAN in our DFT code at 500 eV (PAW, Γ point, dipole correction) then relaxed it for up to 12 steps, towards 0.12 eV/Å. Atoms tagged 0 stayed where the potentials put them, and those tagged 2 moved as one body. The undoped stacks' and crystalline oxides' values were calculated beforehand in our DFT code, with the same PAW files. A threshold shift is the vacuum step of a blank, which is the same stack with a layer of HfO₂, less this stack's. The learned potential is poor for open 4f shells, so it melted Y in place of Dy, and only the DFT relaxation tells the two apart. There Dy is trivalent, with its 4f electrons held in the core, so their levels are left out of the gap.", "check_against_measurements": "This method missed its check: for six elements, differences between mean shifts were 0.32 V off, where 0.25 was allowed and predicting no change gives 0.44. That supports a large change's direction, and not its size. The other quantities are unchecked. Measured with Dy alone, in other stacks: about −0.25 V from a 1 nm cap, of which an unknown share reached the interface (Van Elshocht et al., Journal of Vacuum Science and Technology B 27, 209, 2009). No measured shift was compared for Lu.", "limits": "There is no silicon channel, gate metal or fixed charge, and the layer was put at the interface by hand. The potentials have no explicit long-range electrostatics. PET-MAD's energies favour large dipoles more than r²SCAN's do, so it probably exaggerates differences between layers. The slab's free faces can set its gap. The melt's height is fixed by an assumed volume for each oxide, which the added thickness mostly repeats.", "note": "This is one small glass. Its step scatters from glass to glass by 0.6 to 1.2 V, depending on the layer, so only the mean of many is a prediction. A state's shares are as our DFT code divides it among the atoms, and another division would give other shares.", "caution": "Some of these results are doubtful; see the notes after them.", "zero_of_the_shifts": "The blank only adds HfO₂ to HfO₂, which should shift nothing, yet its vacuum step lies 0.26 ± 0.05 V from that of the stack with no layer, for an unknown cause. So the zero of these shifts is unsure by about that much, and those from the blank were mostly more negative than the measured ones.", "threshold_shift_of_all_cells_V": {"mean": -0.384, "standard_error": 0.072, "cells": 127, "mean_from_the_stack_with_no_layer": -0.117}, "r2SCAN": {"vacuum_step_hafnia_less_silica_eV": -0.842, "slab_gap_eV": 4.11, "highest_filled_state_shares": {"Si": 0.01, "O": 0.91, "Hf": 0.0, "Lu": 0.07, "Dy": 0.01}, "lowest_empty_state_shares": {"Si": 0.0, "O": 0.42, "Hf": 0.56, "Lu": 0.01, "Dy": 0.0}, "threshold_shift_V": -1.07, "largest_force_left_eV_per_angstrom": 0.057, "dopants": {"Dy": {"effective_coordination_number": 5.28, "oxygen_bond_angstrom": 2.276, "share_of_its_oxygens_on_Si": 0.67, "share_of_its_oxygens_on_Hf": 0.42}, "Lu": {"effective_coordination_number": 5.25, "oxygen_bond_angstrom": 2.197, "share_of_its_oxygens_on_Si": 0.42, "share_of_its_oxygens_on_Hf": 0.69}}, "Si_O_Si_bridges": 40, "oxygens_on_one_Si": 16, "O_O_bonds": 0}, "structure_from_the_learned_potentials": {"cell_angstrom": [10.5, 10.5, 29.0], "elements": "Si Si O O O O Si Si O Si Si Si O O Si O O O O O Si Si Si O Si Si O O Si Si O Si O O O O O Si Si O O O O O O O O O O O Si O Si O O O Si O O O Si O O O O O O O O Si Si O O O O O O O O Hf Hf O Hf Hf O O Hf O O Hf Hf O O O Hf O O O O O O O Hf O O Hf Hf Hf Hf O O Hf Hf O O O Hf Hf O O O O O O Hf O O Hf Hf O O O O Hf O O Hf O O O Hf O Hf O Lu O O Lu O O O O O O Dy O Lu Lu Lu O Lu Dy O O", "tags": "01010001011101111101010101100000111011110001101110110101101000011001101012222211222222211221121212121111111222211221222111212212121221111122111111111111111111111111", "positions_angstrom": [[0.085, 1.847, 6.209], [1.084, 8.244, 9.297], [5.733, 1.923, 8.871], [1.549, 3.526, 11.585], [9.48, 2.924, 5.578], [9.494, 8.159, 6.149], [8.336, 3.964, 6.204], [0.687, 6.035, 13.141], [6.788, 7.422, 5.919], [2.733, 2.522, 11.133], [6.891, 2.366, 9.868], [2.594, 10.334, 11.016], [6.843, 3.628, 5.63], [6.312, 6.181, 15.562], [5.883, 7.82, 10.77], [3.721, 2.152, 12.361], [5.892, 6.231, 11.201], [5.315, 0.732, 14.355], [8.656, 5.58, 6.1], [8.817, 5.934, 16.291], [0.212, 9.227, 6.5], [10.461, 3.74, 11.412], [4.4, 2.756, 8.476], [10.267, 5.171, 12.094], [8.275, 7.118, 6.581], [8.598, 7.306, 9.734], [1.695, 9.069, 10.547], [4.267, 8.167, 5.138], [3.259, 9.254, 5.888], [3.869, 7.798, 8.256], [1.657, 8.867, 5.776], [5.261, 3.991, 5.891], [7.351, 4.377, 12.417], [5.277, 8.637, 12.01], [5.245, 7.736, 17.396], [4.216, 2.88, 5.266], [2.941, 10.093, 12.651], [7.831, 2.831, 12.558], [0.003, 8.691, 14.128], [3.576, 3.126, 9.834], [1.594, 2.156, 5.66], [10.28, 0.24, 6.013], [2.362, 7.375, 8.684], [4.902, 7.929, 9.49], [3.699, 5.978, 16.305], [8.092, 7.309, 8.201], [8.287, 1.71, 9.385], [4.04, 0.018, 10.363], [6.698, 3.961, 9.977], [3.715, 9.208, 7.458], [7.057, 5.145, 11.015], [8.349, 5.861, 10.398], [5.203, 6.975, 5.817], [7.454, 8.263, 10.458], [8.313, 3.641, 7.785], [10.157, 7.382, 13.266], [6.64, 1.306, 15.103], [0.012, 2.103, 7.81], [10.208, 7.537, 9.843], [4.516, 6.73, 7.256], [3.172, 1.799, 5.937], [5.078, 5.465, 5.191], [3.427, 1.845, 7.548], [9.813, 8.564, 15.625], [10.026, 3.62, 9.848], [3.462, 0.288, 5.38], [4.916, 3.97, 7.503], [7.434, 2.357, 14.024], [6.885, 1.892, 11.487], [9.313, 2.744, 8.679], [4.915, 6.972, 15.907], [0.502, 9.185, 8.118], [0.228, 10.473, 17.095], [4.317, 4.296, 22.05], [1.84, 2.541, 23.807], [4.65, 6.046, 23.861], [9.899, 2.538, 23.862], [1.841, 6.043, 23.808], [5.538, 4.401, 17.839], [1.438, 8.805, 16.601], [3.207, 9.543, 22.334], [7.089, 9.544, 23.806], [5.794, 7.792, 23.436], [0.543, 4.288, 23.437], [4.317, 0.794, 22.05], [1.789, 7.793, 21.849], [0.542, 7.789, 23.436], [1.6, 8.533, 14.594], [8.332, 0.682, 18.307], [0.545, 0.789, 23.437], [8.458, 9.542, 22.334], [0.207, 7.87, 18.083], [3.469, 2.619, 15.971], [9.569, 0.79, 22.049], [4.592, 2.473, 17.639], [7.04, 7.789, 21.849], [3.145, 0.993, 18.338], [1.84, 9.541, 23.807], [0.498, 9.697, 19.821], [7.091, 6.044, 23.809], [3.058, 9.933, 16.36], [3.032, 9.518, 20.115], [6.74, 4.236, 19.723], [8.065, 4.274, 18.223], [2.886, 2.606, 20.339], [1.552, 7.749, 19.759], [1.594, 4.185, 19.677], [3.206, 6.045, 22.335], [5.792, 0.792, 23.437], [4.649, 9.542, 23.861], [7.087, 2.541, 23.806], [4.153, 9.651, 18.266], [9.44, 9.518, 18.595], [9.9, 6.04, 23.859], [1.789, 4.292, 21.851], [10.181, 10.202, 13.708], [8.456, 2.539, 22.335], [8.457, 6.04, 22.334], [4.647, 2.545, 23.862], [5.684, 9.392, 19.698], [0.497, 2.354, 19.623], [0.522, 6.002, 19.914], [9.567, 4.288, 22.05], [5.644, 2.506, 19.578], [3.207, 2.544, 22.334], [7.039, 0.791, 21.85], [8.094, 2.553, 20.2], [5.792, 4.293, 23.438], [9.843, 0.874, 15.426], [7.037, 4.294, 21.851], [8.174, 6.084, 20.174], [1.79, 0.794, 21.85], [9.568, 7.791, 22.047], [6.849, 7.733, 19.769], [2.99, 6.089, 20.076], [5.647, 6.105, 19.708], [6.782, 0.775, 19.633], [0.367, 4.287, 17.922], [4.318, 7.794, 22.048], [9.899, 9.54, 23.861], [1.846, 0.892, 19.821], [2.989, 4.139, 18.191], [4.107, 5.859, 18.328], [5.553, 0.588, 17.895], [3.369, 8.025, 13.132], [2.715, 7.927, 18.061], [4.622, 8.009, 14.754], [3.054, 0.981, 14.7], [8.208, 9.462, 20.233], [9.237, 2.631, 16.172], [1.799, 1.214, 10.744], [7.786, 0.211, 15.414], [1.094, 1.811, 15.004], [9.399, 2.713, 12.193], [5.172, 0.412, 12.118], [0.912, 5.226, 14.523], [7.876, 7.671, 15.979], [9.512, 5.978, 18.356], [7.368, 4.332, 16.193], [6.24, 2.412, 16.243], [9.362, 2.598, 18.338], [1.532, 3.836, 15.993], [8.066, 7.985, 18.086], [2.081, 6.554, 12.539]]}, "structure_after_r2SCAN": {"cell_angstrom": [10.5, 10.5, 29.0], "elements": "Si Si O O O O Si Si O Si Si Si O O Si O O O O O Si Si Si O Si Si O O Si Si O Si O O O O O Si Si O O O O O O O O O O O Si O Si O O O Si O O O Si O O O O O O O O Si Si O O O O O O O O Hf Hf O Hf Hf O O Hf O O Hf Hf O O O Hf O O O O O O O Hf O O Hf Hf Hf Hf O O Hf Hf O O O Hf Hf O O O O O O Hf O O Hf Hf O O O O Hf O O Hf O O O Hf O Hf O Lu O O Lu O O O O O O Dy O Lu Lu Lu O Lu Dy O O", "tags": "01010001011101111101010101100000111011110001101110110101101000011001101012222211222222211221121212121111111222211221222111212212121221111122111111111111111111111111", "positions_angstrom": [[0.085, 1.847, 6.209], [1.078, 8.233, 9.289], [5.733, 1.923, 8.871], [1.557, 3.585, 11.562], [9.48, 2.924, 5.578], [9.494, 8.159, 6.149], [8.336, 3.964, 6.204], [0.587, 6.144, 13.007], [6.788, 7.422, 5.919], [2.737, 2.591, 11.084], [6.902, 2.356, 9.845], [2.581, 10.418, 10.892], [6.843, 3.628, 5.63], [6.16, 6.37, 15.233], [5.891, 7.773, 10.778], [3.717, 2.185, 12.304], [5.924, 6.198, 11.275], [5.266, 0.724, 14.272], [8.656, 5.58, 6.1], [8.604, 6.144, 16.125], [0.212, 9.227, 6.5], [10.464, 3.739, 11.39], [4.4, 2.756, 8.476], [10.171, 5.126, 12.114], [8.275, 7.118, 6.581], [8.596, 7.272, 9.74], [1.689, 9.113, 10.509], [4.267, 8.167, 5.138], [3.259, 9.254, 5.888], [3.869, 7.798, 8.256], [1.657, 8.867, 5.776], [5.261, 3.991, 5.891], [7.36, 4.233, 12.462], [5.264, 8.648, 11.965], [5.135, 7.836, 17.124], [4.216, 2.88, 5.266], [2.912, 10.215, 12.523], [7.887, 2.682, 12.505], [-0.14, 8.788, 13.904], [3.592, 3.199, 9.809], [1.594, 2.156, 5.66], [10.28, 0.24, 6.013], [2.362, 7.375, 8.684], [4.895, 7.864, 9.503], [3.572, 6.043, 16.082], [8.092, 7.309, 8.201], [8.295, 1.696, 9.362], [4.037, 0.049, 10.259], [6.72, 3.944, 10.006], [3.715, 9.208, 7.458], [7.08, 5.096, 11.083], [8.343, 5.836, 10.425], [5.203, 6.975, 5.817], [7.453, 8.229, 10.463], [8.313, 3.641, 7.785], [10.073, 7.497, 12.985], [6.603, 1.201, 15.067], [0.012, 2.103, 7.81], [10.21, 7.508, 9.828], [4.516, 6.73, 7.256], [3.172, 1.799, 5.937], [5.078, 5.465, 5.191], [3.427, 1.845, 7.548], [9.761, 8.519, 15.401], [10.024, 3.638, 9.828], [3.462, 0.288, 5.38], [4.916, 3.97, 7.503], [7.655, 1.924, 13.89], [6.892, 1.829, 11.432], [9.313, 2.744, 8.679], [4.752, 7.081, 15.65], [0.502, 9.185, 8.118], [0.054, 10.598, 16.762], [4.233, 4.479, 21.844], [1.757, 2.723, 23.601], [4.566, 6.228, 23.655], [9.816, 2.721, 23.656], [1.757, 6.226, 23.602], [5.479, 4.564, 17.591], [1.305, 8.923, 16.346], [3.123, 9.725, 22.128], [7.006, 9.727, 23.6], [5.711, 7.974, 23.23], [0.459, 4.471, 23.231], [4.233, 0.976, 21.844], [1.705, 7.976, 21.643], [0.458, 7.972, 23.23], [1.479, 8.716, 14.314], [8.253, 0.89, 18.146], [0.462, 0.972, 23.231], [8.374, 9.724, 22.128], [0.119, 8.052, 17.876], [3.451, 2.761, 15.753], [9.486, 0.973, 21.843], [4.564, 2.613, 17.412], [6.956, 7.972, 21.643], [3.102, 1.173, 18.137], [1.757, 9.724, 23.601], [0.428, 9.904, 19.563], [7.007, 6.227, 23.603], [2.902, 10.088, 16.174], [2.952, 9.689, 19.894], [6.673, 4.404, 19.525], [7.988, 4.455, 18.032], [2.818, 2.791, 20.132], [1.468, 7.922, 19.542], [1.526, 4.363, 19.463], [3.122, 6.228, 22.128], [5.708, 0.974, 23.231], [4.565, 9.724, 23.655], [7.003, 2.724, 23.6], [4.045, 9.814, 18.043], [9.35, 9.719, 18.359], [9.816, 6.222, 23.653], [1.706, 4.475, 21.645], [9.936, 10.286, 13.523], [8.372, 2.722, 22.129], [8.373, 6.223, 22.128], [4.563, 2.728, 23.656], [5.599, 9.543, 19.46], [0.448, 2.524, 19.368], [0.455, 6.179, 19.697], [9.483, 4.47, 21.844], [5.589, 2.666, 19.344], [3.123, 2.727, 22.128], [6.955, 0.974, 21.644], [8.028, 2.752, 20.007], [5.708, 4.476, 23.232], [9.751, 1.138, 15.13], [6.953, 4.476, 21.645], [8.105, 6.268, 19.971], [1.706, 0.977, 21.643], [9.484, 7.974, 21.841], [6.791, 7.91, 19.579], [2.928, 6.261, 19.867], [5.584, 6.279, 19.475], [6.704, 0.928, 19.432], [0.316, 4.478, 17.685], [4.234, 7.976, 21.842], [9.816, 9.722, 23.655], [1.788, 1.076, 19.617], [2.931, 4.304, 17.981], [4.038, 6.045, 18.126], [5.488, 0.72, 17.651], [3.184, 8.103, 12.895], [2.636, 8.058, 17.844], [4.33, 8.142, 14.569], [2.982, 1.115, 14.512], [8.136, 9.644, 20.03], [9.055, 2.786, 15.97], [1.805, 1.304, 10.619], [7.624, 0.018, 15.503], [1.016, 2.004, 14.826], [9.453, 2.636, 12.127], [5.163, 0.396, 12.052], [0.859, 5.512, 14.464], [7.687, 7.953, 15.781], [9.421, 6.166, 18.117], [7.223, 4.547, 16.016], [6.223, 2.507, 15.987], [9.286, 2.793, 18.115], [1.641, 4.117, 15.864], [7.975, 8.192, 17.898], [1.959, 6.571, 12.293]]}, "notes_on_the_results": {"known_limit": "Where our DFT code holds a lanthanide's 4f shell in the core, it uses pslibrary's PAW files with an added f projector. That projector was set by agreement with VASP, so a repeat in VASP isn't wholly independent. "}, "run_times": ["melt and quench of 2 cells with the learned potential PET-MAD, 64 runs (164 atoms): 2,667 to 5,602 s each on 4 vCPUs (AMD EPYC, Intel Xeon).", "r²SCAN relaxation in our DFT code, 127 runs (164 atoms): 112 to 2,844 s each on 16 vCPUs (AMD EPYC, Intel Xeon).", "HSE06 single point in our DFT code, 4 runs (164 atoms): 563 to 2,771 s each on 16 vCPUs (AMD EPYC, Intel Xeon)."]}